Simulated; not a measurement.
{"formula": "ScCo3Ge2", "space_group": "C2/m", "property": "orbital make-up of the electronic states", "method": {"name": "r²SCAN, with Löwdin's projections of the states", "program": "our DFT code", "known_error": "In our tests on 61 crystals, our DFT code and VASP agreed within 0.05 eV on a centre and 1 point on a share nine times in ten, but another choice of orbitals often changes a share by 10 to 60% of itself, and typically moves a centre by 0.1 eV, or by 0.3 for an early metal's d and 0.7 for a metal's p."}, "notes": ["Our DFT code projects the states on free atoms' orbitals, made orthogonal by Löwdin's method, and our own script averages over energy, so counts and shares are approximate.", "A shell's centre is the mean energy of the middle 80% of its filled states, over all its element's atoms, and its marks are the means around their 10% and 90% points. Its count includes its share of the bonds, so a formally empty shell has one too.", "Energies are from the Fermi level, and states are counted down to −12 eV, or −17 for Sc 3d, Ge 4s and Ge 4p. A shell may have gaps between its marks, so its centre is a mean and needn't be a level. Weight in a distant band can pull a mark far out, and the centre too.", "Densities of states are of both spins, and are converged to about 5%, except beside narrow peaks and in dips. Those at the Fermi level are averaged over about 0.1 eV, so beside a steep edge they take in its tail.", "The rest of the states lies in shells that aren't named, such as most elements' outer s, or in no orbital, as between the atoms. Most metals' empty p shells aren't projected on, so their neighbours' counts and shares take in part of that weight.", "The d shell of Sc is wide enough to take in part of the neighbours' states, so its weight in the filled states and at the Fermi level can be too high.", "The remaining notes are on the crystal's structure and ground state.", "r²SCAN puts the magnetic metals Cr, Fe and Co too low in energy beside many of their compounds, so one that has been made can seem unstable, most of all where that element is among its competing phases.", "r²SCAN can give a metal moments that are too large, or that the real one lacks, and can choose the wrong order."], "structure": {"cell": {"a": 15.283, "b": 3.872, "c": 8.884, "beta": 106.52}, "sites": [["Sc", "2a", 0, 0, 0], ["Sc", "4i", 0.1635, 0, 0.7176], ["Co", "2d", 0, 0.5, 0.5], ["Co", "4i", 0.0385, 0, 0.3679], ["Co", "4i", 0.2058, 0, 0.394], ["Co", "4i", 0.3191, 0, 0.0225], ["Co", "4i", 0.384, 0, 0.8081], ["Ge", "4i", 0.1977, 0, 0.1325], ["Ge", "4i", 0.3537, 0, 0.5321], ["Ge", "4i", 0.4598, 0, 0.2104]], "relaxed_in": "r²SCAN", "starting_structure": "a calculated one from the Alexandria database"}, "values": {"filled_shells": {"Sc 3d": {"electrons_per_atom": 1.9, "centre_eV": -2.22, "lower_mark_eV": -6.6, "upper_mark_eV": -0.4}, "Co 3d": {"electrons_per_atom": 7.9, "centre_eV": -2.27, "lower_mark_eV": -4.2, "upper_mark_eV": -0.7}, "Ge 4s": {"electrons_per_atom": 1.4, "centre_eV": -9.5, "lower_mark_eV": -11.1, "upper_mark_eV": -5.2}, "Ge 4p": {"electrons_per_atom": 3.2, "centre_eV": -3.77, "lower_mark_eV": -6.1, "upper_mark_eV": -1.2}}, "states_at_the_fermi_level_per_eV_per_atom": 0.42, "mean_states_per_eV_per_atom_in_ranges_from_the_fermi_level": {"−1.5 to 0 eV": 0.99, "−0.3 to 0 eV": 0.6, "0 to 0.3 eV": 0.39, "0 to 1.5 eV": 0.67}, "shares_at_the_fermi_level_percent": {"Co 3d": 62, "Sc 3d": 15, "Ge 4p": 15, "Ge 4s": 2, "the rest": 6}, "states_at_the_fermi_level_per_eV_per_atom_of_its_element": {"Sc 3d": 0.38, "Co 3d": 0.52, "Ge 4s": 0.019, "Ge 4p": 0.19}}, "ground_state": {"method": "r²SCAN", "program": "our DFT code", "energy_above_hull_meV_per_atom": 59, "magnetic_order": "antiferromagnetic"}, "notes_on_the_results": {"notes": ["Within 1.5 eV of the Fermi level the density of states, per eV and atom and averaged over about 0.1 eV, is highest (1.45) at the lower end of that range. Within 1.5 eV of the Fermi level it is lowest (0.36) at +0.10 eV."]}, "run_times": {"this_property": ["Our DFT code, r²SCAN single point with density of states (36 atoms, 10×10×10 k-mesh, 18×18×18 k-mesh for the density of states, spin-polarised): 42 min on 32 vCPUs (Intel Xeon)."]}}